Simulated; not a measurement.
{"fragment": "SiH3N(CH3)2", "formula": "SiC2H9N", "face": "CoSi₂(110)", "about": "Part of a network of reactions for the thermal atomic layer deposition of CoSi2 on itself. The slab was cut from the crystal at rev-vdW-DF2's lattice (a = 5.349 Å), and is 7.6 Å thick, with its lowest 60% of atoms held and Co and Si outermost. In rev-vdW-DF2 its surface energy is 16% above that of the lowest face that was tried, (111), at chemical potentials midway between those of the film's equilibria with its two neighbouring solids. In rev-vdW-DF2's tests of this slab with Cl, CO and an adatom, a finer k-mesh than the energies' moved an energy of adsorption by up to 0.03 eV (1.8%), a wider cell (where the site was the same) by 0.02 eV (1.3%), and more held layers by 0.03 eV (1.8%), where the percentages are of those energies' mean size.", "method": "Plane-wave PAW DFT. rev-vdW-DF2 made the structures and vibrations, from starts that learned potentials proposed, and r²SCAN+rVV10, optB88-vdW and RPBE are single points on those structures. optB88-vdW is close kin to rev-vdW-DF2, so their agreement shows little, and RPBE has no dispersion, so it binds large fragments too weakly. A star marks what is adsorbed. Each fragment is alone in its cell on a clean face, where a film that grows is crowded and rough. Energies are electronic, with no zero-point energy unless they say so. The slab is Co30Si60, with its lowest 54 atoms held, in a cell of 1.21 nm² by 25 Å, with a dipole correction. Its k-mesh is 2×2 shifted for structures and 3×3 shifted for energies, which are extrapolated from a Gaussian smearing of 0.2 eV. Each energy had a search for lower electronic states. rev-vdW-DF2's also tested for a magnet, and the other methods have spin only where it found one. Free molecules and solids were relaxed in rev-vdW-DF2 too, in cells and meshes of their own, and each method has one cutoff for them and the slab. Atoms count as bonded within 1.22 times the sum of their covalent radii plus 0.1 Å, and hollows of different stacking aren't told apart. Wavenumbers are with the slab held still, so by the reduced mass the stretch of a bond to one of its atoms is too low, by up to about half where that atom is much the lighter.", "search": "The learned potential PET-MAD relaxed 112 starts, which were made by bringing the free molecule down onto the face, so a form that lies behind a barrier isn't among them. It then tried 64 changes to the lowest. Another learned potential relaxed 144 more starts. DFT relaxed 5 of the proposed structures.", "known_errors": ["Against 9 binding energies of H, O and small molecules on Ru, Rh and Ir, derived from measurements, the mean absolute error was 0.33 eV (29% of the mean size) in rev-vdW-DF2, 0.49 (43%) in r²SCAN+rVV10, 0.33 (29%) in optB88-vdW and 0.29 (25%) in RPBE. In rev-vdW-DF2, all of them were too strong. RPBE's error is mostly that of NH₃ and two alkanes, which it binds too weakly or not at all. In rev-vdW-DF2, 7 differences between them of over 0.2 eV (0.61 on average) were 25% off, and 100% had the right sign. So rev-vdW-DF2 missed our pass mark (0.2 eV and 25%, with differences under 50% off and 85% right in sign). Trends between faces are barely tested. No measured case had a halogen, a precursor or a large ligand, or was on Mo or a compound.", "A random 75 early fragments were searched again, about three times as hard and from another seed. In rev-vdW-DF2 that found a state over 0.1 eV lower (3% of a mean formation energy) in 6 of them, by at most 0.8 eV. The larger ones among them had had about 50 to 65 starts on PET-MAD, where later ones have 112."], "first_starts_that_became_something_else_on_PET-MAD": {"SiH2N(CH3)2* + H*": 74}, "adsorption_energy_eV": {"reaction": "SiH3N(CH3)2(g) → SiH3N(CH3)2*", "rev-vdW-DF2": -0.93, "r²SCAN+rVV10": -1.09, "optB88-vdW": -0.97, "RPBE": 0.11, "range": "1.20 eV, 155% of their mean size (0.16 eV without RPBE)", "signs": "differ, but only by RPBE's"}, "formation_energy_eV": {"reaction": "2 CH4(g) + NH3(g) + SiH4(g) → SiH3N(CH3)2* + 3 H2(g)", "rev-vdW-DF2": 0.69, "r²SCAN+rVV10": 0.76, "optB88-vdW": 0.6, "RPBE": 2.24, "range": "1.64 eV, 153% of their mean size (0.16 eV without RPBE)", "signs": "agree"}, "desorption": {"about": "Whole, by detailed balance with an ideal gas, assuming that every collision sticks with no barrier, on 15 sites a nm². It may react sooner. The adsorbate's atoms vibrate harmonically on a rigid slab, with imaginary modes and those under 50 cm⁻¹ raised to that, which understates the entropy of what is loosely bound.", "°C": [200, 300, 400], "rev-vdW-DF2_zero_point_change_on_adsorbing_eV": 0.06, "free_energy_of_adsorption_at_10_Pa_eV": {"rev-vdW-DF2": [0.47, 0.75, 1.02], "r²SCAN+rVV10": [0.31, 0.59, 0.86], "optB88-vdW": [0.43, 0.7, 0.98]}, "log10_rate_constant_per_s": {"rev-vdW-DF2": [9.0, 10.5, 11.5], "r²SCAN+rVV10": [7.3, 9.1, 10.3], "optB88-vdW": [8.5, 10.1, 11.2], "range": [1.7, 1.4, 1.2]}, "unbound_at_this_structure_or_too_weakly_bound_for_a_rate_in": ["RPBE"]}, "in_rev-vdW-DF2": {"bonded": "N to 1 Co", "bonds_to_the_slab_Å": {"N5–Co(s)": [2.22]}, "own_bonds_Å": {"C1–N5": 1.49, "N5–C6": 1.49, "N5–Si10": 1.8, "Si10–H11": 1.49, "Si10–H12": 1.49, "Si10–H13": 1.5}, "bader_charge_e": 0.06, "bader_charges_e": {"C1": 0.28, "N5": -1.34, "C6": 0.28, "Si10": 2.72}, "work_function_eV": {"clean": 5.09, "with_it": 4.25}, "d_band_centre_of_the_bonded_atoms_when_clean_eV": -1.17, "largest_move_of_a_slab_atom_Å": 0.25, "wavenumbers_cm-1": "39 66 70 123 185 219 245 275 308 310 338 430 629 637 680 865 885 901 919 1002 1081 1096 1144 1205 1385 1410 1424 1433 1442 1449 2113 2168 2184 2897 2900 2973 2975 3009 3010", "structure_Å": "C1 0.00 0.00 3.06; H2 -0.08 -0.01 4.16; H3 -0.16 -1.02 2.67; H4 1.02 0.32 2.78; N5 -1.00 0.94 2.47; C6 -0.75 2.28 3.06; H7 0.25 2.63 2.78; H8 -0.82 2.23 4.16; H9 -1.49 3.00 2.68; Si10 -2.64 0.39 2.97; H11 -3.65 1.36 2.47; H12 -2.88 -0.99 2.46; H13 -2.63 0.40 4.47; Co(s) -0.97 0.95 0.25"}, "run_times": ["a search for a fragment's poses with the learned potential PET-MAD (103 atoms): 1,052 s on 16 vCPUs (Intel Xeon).", "relaxations with a learned potential, and not DFT (103 atoms): 56 s on one shared H100.", "rev-vdW-DF2 relaxation of a slab, 7 runs (90 to 103 atoms): 25 to 256 s each on 16 vCPUs (AMD EPYC, Intel Xeon).", "rev-vdW-DF2 single point on a slab, with a search for lower electronic states, 3 runs (90 to 103 atoms): 59 to 470 s each on 16 vCPUs (AMD EPYC, Intel Xeon).", "r²SCAN+rVV10 single point on a slab, with a search for lower electronic states, 2 runs (90 to 103 atoms): 132 to 267 s each on 16 vCPUs (AMD EPYC, Intel Xeon).", "optB88-vdW single point on a slab, with a search for lower electronic states, 2 runs (90 to 103 atoms): 70 to 154 s each on 16 vCPUs (Intel Xeon).", "RPBE single point on a slab, with a search for lower electronic states, 2 runs (90 to 103 atoms): 38 to 68 s each on 16 vCPUs (AMD EPYC, Intel Xeon).", "rev-vdW-DF2 force constants of an adsorbate by finite differences in the DFT code, 3 runs (103 atoms): 432 to 693 s each on 16 vCPUs (AMD EPYC, Intel Xeon)."]}